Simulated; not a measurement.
{"formula": "SnO2", "space_group": "Pa-3", "property": "Seebeck coefficient against doping and temperature", "of": {"carriers": "electrons"}, "method": {"name": "Boltzmann equation at a constant relaxation time, on HSE06's bands with spin–orbit coupling, as our own script fitted them to its levels and r²SCAN's", "program": "The DFT code and BoltzTraP2 26.3.1", "known_error": "In our only tests with gaps over 1 eV in r²SCAN, on three oxides and TiCoSb, whose gaps reach 2.2 eV, it fell short of all 14 measured coefficients, typically by a third."}, "notes": ["BoltzTraP2 interpolated the bands from 106 k-points that symmetry leaves distinct, and misses further points near the edges by about 3 meV.", "Each mass is that of one parabolic band with as many electrons and the same conductivity or Seebeck coefficient.", "While one sign of carrier conducts, the coefficient depends on how the relaxation time changes with energy, and not on its length. The second set of values has scattering in proportion to the density of states, which in doped crystals missed measurements by more, nearly always falling short, and sometimes had the wrong sign.", "The highest power factor is sought among the dopings of 10¹⁷ to 10²¹ per cm³ that give the coefficient the carriers' own sign, and leave the Fermi level within 0.5 eV of the gap.", "Doping only moves the Fermi level in the static crystal's bands, which is crude at 10²¹ per cm³. Phonon drag and polarons are left out, and whether the crystal can be so doped or so heated isn't calculated.", "The remaining notes are on the crystal's structure and ground state.", "The gap of an oxide of Zn, Cd, In or tetravalent Sn in r²SCAN is often half the real one."], "caution": "Some of these results are doubtful; see the notes after them.", "values": {"net_doping_per_cm3": [1e+18, 1e+19, 1e+20, 1e+21], "seebeck_coefficient_microvolt_per_K": {"300 K": [-284, -114, -29, null], "600 K": [-373, -186, -57, null], "900 K": [-427, -235, -84, null]}, "seebeck_coefficient_with_scattering_by_density_of_states_microvolt_per_K": {"300 K": [-237, -80, -14, null], "600 K": [-324, -142, -30, null], "900 K": [-375, -186, -47, null]}, "conductivity_over_relaxation_time_1e18_per_ohm_m_s": {"300 K": [0.14, 1.4, 12, null], "600 K": [0.14, 1.3, 12, null], "900 K": [0.13, 1.3, 12, null]}, "fermi_level_above_the_conduction_band_bottom_eV": {"300 K": [-0.02, 0.08, 0.37, null], "600 K": [-0.09, 0.05, 0.36, null], "900 K": [-0.19, 0.01, 0.35, null]}, "conductivity_mass_in_electron_masses": {"300 K": [0.2, 0.2, 0.24, null], "600 K": [0.21, 0.21, 0.24, null], "900 K": [0.21, 0.22, 0.24, null]}, "seebeck_mass_in_electron_masses": {"300 K": [0.19, 0.2, 0.21, null], "600 K": [0.2, 0.2, 0.21, null], "900 K": [0.2, 0.2, 0.21, null]}, "highest_power_factor_over_relaxation_time_1e10_W_per_m_K2_s": {"300 K": 1.8, "600 K": 5.0, "900 K": 9.0}, "doping_at_that_power_factor_per_cm3": {"300 K": 8e+18, "600 K": 2e+19, "900 K": 4e+19}, "seebeck_coefficient_at_that_power_factor_microvolt_per_K": {"300 K": -130, "600 K": -133, "900 K": -135}, "gap_of_these_bands_eV": 2.57}, "structure": {"cell": {"a": 5.101}, "sites": [["Sn", "4a", 0, 0, 0], ["O", "8c", 0.3397, 0.3397, 0.3397]], "relaxed_in": "r²SCAN", "starting_structure": "a calculated one from the Materials Project"}, "ground_state": {"method": "r²SCAN", "program": "dft", "energy_above_hull_meV_per_atom": 99, "magnetic_order": "none"}, "notes_on_the_results": {"notes": ["The bands are r²SCAN's, corrected by a fit to HSE06's own levels at 38 k-points. Near the edges the fit misses a point that is left out of it by about 4 meV, on average.", "The bands have a gap of 2.57 eV, against a gap of 1.60 eV in r²SCAN with spin–orbit coupling.", "Within 0.3 eV of their bottom, the conduction bands have minima at Γ (one valley).", "A null Seebeck coefficient at one doping is where the Fermi level would lie over 0.5 eV beyond the gap, which wasn't calculated.", "The remaining notes are on the crystal's structure and ground state.", "The crystal lies 99 meV per atom above another structure of this formula, one from the Materials Project in space group P4_2/mnm."]}, "run_times": {"this_property": ["r²SCAN+SOC single point with band energies, 4 runs (12 atoms, 5×5×5 k-mesh): from 6 s (bands at 11 k-points) to 13 s (bands at 88 k-points) on 16 vCPUs (AMD EPYC), summing to 33 s.", "r²SCAN+SOC single point with band energies, 2 runs (12 atoms, 5×5×5 k-mesh): 9 s (bands at 2 k-points) and 11 s (bands at 6 k-points) on 4 vCPUs.", "Gaussian-process model of a hybrid's correction to the bands, 3 runs: 1 to 2 s each on 4 vCPUs (AMD EPYC), summing to 5 s.", "HSE06+SOC single point with band energies, 2 runs (12 atoms, 32 k-points, light settings): 41 s (bands at 18 k-points) and 46 s (bands at 14 k-points) on 16 vCPUs (AMD EPYC).", "BoltzTraP2, band interpolation and Boltzmann transport (12 atoms, 10 bands, 106 irreducible k-points): 10 s on 4 vCPUs (AMD EPYC).", "BoltzTraP2, band interpolation and search for valleys (12 atoms, 10 bands, 106 irreducible k-points): 7 s on 4 vCPUs (AMD EPYC).", "Together these used 35 vCPU-minutes."]}}